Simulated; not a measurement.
{"formula": "Ba3Dy2P4S16", "space_group": "Pbcn", "property": "relaxed structure and ground state", "method": {"name": "LAK", "program": "VASP 6.6.1", "in_general": "The crystal is relaxed with density functional theory in VASP, a plane-wave PAW code, using LAK, a meta-GGA functional, with spin. DFT starts from a learned potential's guess (PET-MAD or PET-OMat) where that lies near the starting structure, and from the starting structure too where the guess goes far. A few collinear magnetic orders are tried wherever a moment survives, and the relaxation keeps the starting symmetry unless such an order lowers it. All this is at 0 K, for perfectly ordered crystals, without zero-point energy, spin–orbit coupling, a Hubbard U or long-range dispersion forces. VASP gives the energies, forces and stresses, and our own optimiser moves the atoms and the cell, with the stress corrected for the finite cutoff.", "caveats": ["Holding 4f in the core can leave false steps in formation energy against La and Lu, which keep it in the valence. We haven't measured them in LAK. A frozen 4f shell overstates the lanthanides' contraction. In our r²SCAN tests against measured cells, insulators' volumes were typically 2% too large with Pr or Nd and 1 to 2% too small with Dy to Tm, against 0.5% too large with Y, La or Lu.", "Our PAW files hold the 4f electrons of Dy in the core, as those of a trivalent ion, so its 4f moments and levels are left out unless a method treats that shell by name."]}, "notes": ["Dy is calculated as trivalent, with its 4f electrons held in the core, so their moment and levels are left out.", "Holding 4f in the core can leave false steps in formation energy against La and Lu, which keep it in the valence. We haven't measured them in LAK. A frozen 4f shell overstates the lanthanides' contraction. In our r²SCAN tests against measured cells, insulators' volumes were typically 2% too large with Pr or Nd and 1 to 2% too small with Dy to Tm, against 0.5% too large with Y, La or Lu."], "structure": {"cell": {"a": 19.459, "b": 10.409, "c": 12.8}, "sites": [["Ba", "4c", 0, 0.1178, 0.25], ["Ba", "8d", 0.2266, 0.2112, 0.6092], ["Dy", "8d", 0.074, 0.3712, 0.8878], ["P", "8d", 0.1027, 0.4938, 0.1407], ["P", "8d", 0.1311, 0.0624, 0.9509], ["S", "8d", 0.0178, 0.3875, 0.0993], ["S", "8d", 0.0333, 0.1192, 0.9144], ["S", "8d", 0.0691, 0.3233, 0.6702], ["S", "8d", 0.1465, 0.0692, 0.1103], ["S", "8d", 0.1497, 0.1142, 0.3938], ["S", "8d", 0.151, 0.432, 0.2691], ["S", "8d", 0.1669, 0.4965, 0.5163], ["S", "8d", 0.1912, 0.2066, 0.8858]], "relaxed_in": "LAK", "starting_structure": "a measured one from the Crystallography Open Database", "before_relaxation": {"space_group": "Pbcn", "cell": {"a": 19.112, "b": 10.265, "c": 12.602}, "sites": [["Ba", "4c", 0, 0.1194, 0.25], ["Ba", "8d", 0.2277, 0.2107, 0.6114], ["Dy", "8d", 0.0734, 0.3718, 0.887], ["P", "8d", 0.1025, 0.495, 0.1398], ["P", "8d", 0.1312, 0.0615, 0.9513], ["S", "8d", 0.0157, 0.3867, 0.0996], ["S", "8d", 0.0315, 0.1185, 0.9146], ["S", "8d", 0.0692, 0.3189, 0.6683], ["S", "8d", 0.1469, 0.0691, 0.1131], ["S", "8d", 0.1502, 0.1175, 0.3944], ["S", "8d", 0.1525, 0.433, 0.2695], ["S", "8d", 0.1681, 0.4938, 0.514], ["S", "8d", 0.1925, 0.207, 0.8854]]}}, "values": {"volume_Å3_per_atom": 25.93, "density_g_per_cm3": 3.52, "formation_energy_eV_per_atom": -1.388, "band_gap_eV": 2.96, "least_direct_gap_eV": 2.97, "magnetic_order_without_4f_moments": "none"}, "measured": ["The calculation began from the structure of COD 4000670 (Klawitter et al., Chemistry of Materials, 2005, doi:10.1021/cm051860n)."], "notes_on_the_results": {"notes": ["Relaxed Ba₃Dy₂P₄S₁₆: space group Pbcn, 100 atoms in the primitive cell, 25.93 Å³ per atom, 3.52 g/cm³", "Neighbours: Ba1 has 8 S at 3.31 to 3.45 Å [distorted BaS₈ cube]. Ba2 has 9 S at 3.27 to 3.61 Å. Dy has 8 S at 2.76 to 3.09 Å. P1 and P2 have 4 S at 2.00 to 2.08 Å. S1 and S3 have 1 P at 2.05 to 2.06 Å, 2 Dy at 2.83 to 3.09 Å and 1 Ba at 3.37 to 3.42 Å. S2 and S6 have 1 P at 2.00 to 2.05 Å, 1 Dy at 2.76 to 2.96 Å and 1 Ba at 3.31 to 3.48 Å. S4 has 1 P at 2.06 Å and 3 Ba (1 at 3.31, 1 at 3.37 and 1 at 3.40 Å). S5 has 1 P at 2.01 Å and 2 Ba at 3.29 and 3.45 Å. S7 and S8 have 1 P at 2.03 to 2.08 Å, 1 Dy at 2.81 to 2.85 Å and 2 Ba at 3.27 to 3.61 Å. The shortest Ba–P distance is 3.92 Å.", "Formation energy: −1.388 eV per atom, from bcc Ba (space group Im-3m), hcp Dy (space group P6_3/mmc, with weak ferromagnetic 5d moments in LAK), black P (space group Cmce; measured enthalpies usually start from red P or else from white P, which lies higher) and orthorhombic S₈ (space group Fddd).", "Magnetism: no moments survive from a start with parallel spins. Dy's 4f moment is left out, since its 4f electrons are held in the core.", "Band gap (LAK): 2.96 eV, indirect, from Γ to a point near k = (0, 0.38, 0.28). At their nearest, the two edges' k-points lie 0.27 Å⁻¹ apart. The least direct gap is 2.97 eV, at a point near k = (0, 0, 0.22). Here k is in the reciprocal axes of the conventional cell."]}, "run_times": {"this_calculation": ["The learned potential PET-OMat, first guess at the structure, which DFT may not use (100 atoms): 16 s on 4 vCPUs (AMD EPYC).", "VASP, LAK single point, 2 runs (100 atoms): 55 min (4 k-points, spin-polarised, light settings) and 70 min (12 k-points) on 16 vCPUs.", "The learned potential PET-OMat, finite-difference Hessian to precondition DFT's relaxation (100 atoms): 28 s on 4 vCPUs (AMD EPYC).", "VASP, LAK relaxation (100 atoms, 4 k-points, 4 steps): 76 min on 32 vCPUs (Intel Xeon).", "VASP, LAK single point with band energies (100 atoms, 4 k-points, bands at 57 k-points): 5.9 h on 16 vCPUs (Intel Xeon).", "Together these used 168 vCPU-hours."]}}